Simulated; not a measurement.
{"formula": "Tb3Co2Ge3", "space_group": "Cmcm", "property": "altermagnetism and spin splitting", "method": {"name": "r²SCAN", "program": "our DFT code", "known_error": "Its classing of a given order agreed with a second analysis for all 137 antiferromagnets in our tests, so it is as sure as the calculated order and structure."}, "notes": ["The class leaves out the moments of the 4f electrons that are held in the core, and so holds only while those have no order of their own.", "The remaining notes are on the crystal's structure and ground state.", "Tb is calculated as trivalent, with its 4f electrons held in the core, so their moment and levels are left out. Its PAW file is pslibrary's, regenerated with an added f projector that was set by agreement with VASP.", "r²SCAN puts the magnetic metals Cr, Fe and Co too low in energy beside many of their compounds, so one that has been made can seem unstable, most of all where that element is among its competing phases.", "r²SCAN can give a metal moments that are too large, or that the real one lacks, and can choose the wrong order."], "structure": {"cell": {"a": 4.197, "b": 10.476, "c": 13.961}, "sites": [["Tb", "4c", 0, 0.1363, 0.25], ["Tb", "8f", 0, 0.4153, 0.1096], ["Co", "8f", 0, 0.29, 0.5866], ["Ge", "4c", 0, 0.8327, 0.25], ["Ge", "8f", 0, 0.1218, 0.0411]], "relaxed_in": "r²SCAN", "starting_structure": "a calculated one from the Materials Project"}, "values": {"is_altermagnet_without_4f_moments": false, "largest_spin_moment_within_a_sphere_without_4f_moments_μB": 1.33, "best_other_order_less_best_altermagnet_meV_per_magnetic_atom": -45}, "ground_state": {"method": "r²SCAN", "program": "our DFT code", "energy_above_hull_meV_per_atom": 13, "magnetic_order_without_4f_moments": "antiferromagnetic"}, "notes_on_the_results": {"notes": ["In the calculated order, spins are parallel out to 4.56 Å, and opposed in all of the Co–Co pairs at 5.02 Å and in all at 5.64 Å. The real crystal's pattern can be another.", "It isn't an altermagnet, since a translation takes one spin's atoms to the other's, which makes the two spins' bands the same at every k-point. Of the orders that were searched, the best altermagnet lies 45 meV per Co higher. That compares the best order of each sort on the structure and k-points of the search's rougher runs, and so leaves out what each gains by relaxing."]}}